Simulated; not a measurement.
{"formula": "TiO2", "space_group": "I4_1/amd", "property": "the optical frequencies, with the atoms that move in each", "method": {"name": "lattice dynamics at Γ, starting from the crystal as relaxed in revPBE+D3", "program": "our DFT code", "run_in": "revPBE+D3", "as_run": ["Our DFT code calculated the vibrations at Γ by perturbation theory in revPBE+D3, for the relaxed crystal."], "in_general": "The harmonic frequencies at the zone centre of the primitive cell are calculated in the ground state's own method and magnetic order, for a metal or an insulator. They leave out the longitudinal shift, anharmonicity and the rest of the zone, so they can't show that a crystal is stable. Against 15 or more crystals' measurements, r²SCAN's and HSE06's highest frequency was typically 2 or 3% off, more if soft. Our DFT code gives the force constants, or VASP the forces on displaced atoms, from which our own scripts take them. The scripts impose the crystal's symmetry and the acoustic sum rule, and find the modes."}, "notes": ["Our DFT code calculated the vibrations at Γ by perturbation theory in revPBE+D3, for the relaxed crystal."], "structure": {"origin_choice": 2, "cell": {"a": 3.795, "c": 9.502}, "sites": [["Ti", "4a", 0, 0.75, 0.125], ["O", "8e", 0, 0.25, 0.0845]], "relaxed_in": "revPBE+D3", "starting_structure": "a measured one from the Crystallography Open Database"}, "values": {"lowest_optical_vibration_at_Γ_in_cm⁻¹": 120, "highest_vibration_at_Γ_without_the_longitudinal_shift_in_cm⁻¹": 612}, "notes_on_the_results": {"notes": ["Optical vibrations at Γ in cm⁻¹, each with the element that has the largest share of its kinetic energy: 120 (×2, 97% Ti), 172 (×2, 97% O), 211 (×2, 62% O), 314 (60% O), 371 (100% Ti), 421 (×2, 98% O), 491 (100% O), 502 (100% O), 532 (100% O), 612 (×2, 100% O). In a polar crystal these are the transverse frequencies.", "Each element's frequency in cm⁻¹, if one of its atoms moved in every primitive cell, all in step, with the other atoms held, as a root mean square over sites and directions: Ti 204 and O 413. That leaves out the forces between an atom and its own copies, the nearest 3.8 Å away, so an atom that moved alone could be far faster. The root mean square of all the frequencies at Γ, with the three acoustic ones as zero, is 357 cm⁻¹."]}, "run_times": {"this_calculation": ["Our DFT code, revPBE+D3 DFPT Γ-point phonons with their ground state (6 atoms, 200 k-points): 17 s on 4 vCPUs (Intel Xeon)."]}}